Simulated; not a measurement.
{"pair": "B–Ba", "atomic_numbers": [5, 56], "series": ["Short-range repulsion between B and another atom", "Short-range repulsion between Ba and another atom"], "about": "The energy of two neutral atoms as they're pushed together, over that of the separate atoms in the same method. It sets how an ion scatters and slows in plasma etching, sputtering and implantation. Each value is that of the lowest electronic state found with the nuclei at rest. A real collision can be too fast to stay in that state, and can eject electrons, and in a solid the neighbours change the last few eV.", "method": "All-electron calculations in PySCF, spin-unrestricted, with scalar relativity (spin-free X2C), Gaussian nuclei, density fitting and no spin–orbit coupling. The basis is Dyall's uncontracted all-electron triple-zeta one, to which we added even-tempered diffuse functions, and d and f functions in its gaps. It has no counterpoise correction. Of the functionals, r²SCAN is the main one, and only ωB97M-V has a term for dispersion.", "search": "At each distance r²SCAN searched the spins and the numbers of filled σ, π, δ and φ orbitals, in the like double-zeta basis, with real orbitals and the symmetry C2v. It moved one electron at a time, tried the neighbouring distances' configurations and orbitals, and tried opposite spins on the two atoms. The other methods ranked up to twelve of its configurations within 2 eV of its lowest, in that basis. Its own lowest few and each of theirs were then run in the triple-zeta basis, where each method gives its lowest. They all start from r²SCAN's orbitals, so they can miss a state that it puts higher or lacks, as where Hartree–Fock would part the two spins further, or slide into another of the same symmetry. No solution's stability was tested, so one may be a saddle point, and too high. For each free atom, up to eight within 2 eV were run in every method. A d-block atom was also run from every high-spin filling of its s and d orbitals, and of their hybrids. Under about 100 eV, Hartree–Fock then made a like search of its own for the pair, and gives the lower of its two results. MP2 and CCSD(T) weren't run on that search's states.", "correlated_methods": "CCSD(T) is unrestricted MP2 in the triple-zeta basis, plus the difference between CCSD(T) and MP2 in the double-zeta one, without its highest empty orbitals. For the pair it's the lowest over the configurations that are lowest in r²SCAN, ωB97M-V or MP2. A run with an amplitude over 0.6 has broken down, and isn't counted, for the pair or for an atom. CCSD(T) also needs the same Hartree–Fock determinant in both bases. So under 100 eV it isn't given where a jump in the difference between their MP2 correlation energies suggests otherwise, as at about 0.2% of points. MP2 and CCSD(T) correlate the outer 33 of the 61 electrons, and are given only at distances where a gap still lies between those and the rest. In MP2 tests of four heavy pairs that freeze shallow shells, that raised the repulsion by up to 4% at 20 to 110 eV, and by up to 16% at a few eV.", "formulas": "ZBL, Kr–C and Molière aren't calculations of this pair. They're the general screened Coulomb formulas that simulators of sputtering and implantation use, with the last two on Firsov's screening length, as in SDTrimSP's manual (Mutzke et al., report IPP 2019-02).", "numerical_checks": "A sample of 89 pairs was searched again, about twice as widely. Atoms with open d shells are the hardest to search, and there is one such atom in 39 of those pairs, and two in 14. Of the sample's 1845 distances, the second search was over 0.05 eV lower at 5 (at worst by 0.08 eV, for Mg–La at 2.2 Å, or 4% of its energy of 2.11 eV), and the first at 4 (at worst by 0.12 eV, for Br–Zr at 2 Å, or 7.1% of its energy of -1.67 eV). At 24 test geometries of 12 pairs, a much finer grid, exact integrals on the same density, and dropping fewer nearly dependent functions each moved r²SCAN's repulsion by at most 0.004 eV, and at most 0.7%.", "lab_check": "This sort of pair hasn't been checked against measurements, which we have only for pairs of noble gases. Pairs of noble gases missed our check against 26 curves of 14 pairs, which were fitted to the scattering of fast beams between 1954 and 1974, and mostly come from one review (Leonas, Sov. Phys. Usp. 15, 266 (1973)). At the middles of those curves, from 0.4 to 78 eV, r²SCAN's closest approach is off by a mean 5.4% (the mark was 5%, the signed mean is +3.7% and the worst 13%), CCSD(T)'s by 5.4% and the ZBL formula's by 9.7%. In its changes between pairs, of a mean 0.61 Å, r²SCAN is off by 21% (the mark was a third), with the right sign in 219 of the 222 over 0.1 Å.", "doubts": ["Some of these results are doubtful; see the notes after them."], "free_atoms_in_r²SCAN": {"B": {"spin": 1, "highest_filled_level_eV": -4.58}, "Ba": {"spin": 0, "highest_filled_level_eV": -3.21}}, "energies_eV": [{"distance_Å": 0.15, "r²SCAN": 9150.0, "LDA": 9138.8, "PBE0": 9148.6, "ωB97M-V": 9151.3, "Hartree–Fock": 9164.4, "MP2": 9154.8, "CCSD(T)": 9156.3, "ZBL": 9316.5, "Kr–C": 9004.2, "Molière": 8644.4}, {"distance_Å": 0.2, "r²SCAN": 5305.4, "LDA": 5295.7, "PBE0": 5304.7, "ωB97M-V": 5306.9, "Hartree–Fock": 5318.7, "MP2": 5310.3, "CCSD(T)": 5311.6, "ZBL": 5352.4, "Kr–C": 5174.1, "Molière": 5013.2}, {"distance_Å": 0.25, "r²SCAN": 3292.3, "LDA": 3284.3, "PBE0": 3292.0, "ωB97M-V": 3293.6, "Hartree–Fock": 3303.9, "MP2": 3295.9, "CCSD(T)": 3297.1, "ZBL": 3339.6, "Kr–C": 3244.0, "Molière": 3202.9}, {"distance_Å": 0.3, "r²SCAN": 2170.5, "LDA": 2163.1, "PBE0": 2170.4, "ωB97M-V": 2171.9, "Hartree–Fock": 2181.8, "MP2": 2173.6, "CCSD(T)": 2174.8, "ZBL": 2202.8, "Kr–C": 2151.8, "Molière": 2184.4}, {"distance_Å": 0.35, "r²SCAN": 1512.5, "LDA": 1505.4, "PBE0": 1512.6, "ωB97M-V": 1514.2, "Hartree–Fock": 1524.2, "MP2": 1515.8, "CCSD(T)": 1517.0, "ZBL": 1513.8, "Kr–C": 1485.2, "Molière": 1559.7}, {"distance_Å": 0.4, "r²SCAN": 1098.4, "LDA": 1091.5, "PBE0": 1098.8, "ωB97M-V": 1100.4, "Hartree–Fock": 1110.8, "MP2": 1102.3, "CCSD(T)": 1103.4, "ZBL": 1074.2, "Kr–C": 1056.4, "Molière": 1150.9}, {"distance_Å": 0.45, "r²SCAN": 816.1, "LDA": 809.7, "PBE0": 816.7, "ωB97M-V": 818.2, "Hartree–Fock": 827.4, "MP2": 820.3, "CCSD(T)": 821.4, "ZBL": 782.2, "Kr–C": 769.6, "Molière": 870.0}, {"distance_Å": 0.5, "r²SCAN": 612.9, "LDA": 607.1, "PBE0": 613.6, "ωB97M-V": 615.1, "Hartree–Fock": 623.9, "MP2": 616.9, "CCSD(T)": 618.1, "ZBL": 581.9, "Kr–C": 571.9, "Molière": 669.7}, {"distance_Å": 0.6, "r²SCAN": 356.5, "LDA": 351.9, "PBE0": 357.2, "ωB97M-V": 358.2, "Hartree–Fock": 366.5, "MP2": 359.6, "CCSD(T)": 360.6, "ZBL": 338.8, "Kr–C": 331.2, "Molière": 412.2}, {"distance_Å": 0.7, "r²SCAN": 218.4, "LDA": 214.8, "PBE0": 219.1, "ωB97M-V": 220.0, "Hartree–Fock": 227.0, "MP2": 221.2, "CCSD(T)": 222.0, "ZBL": 207.7, "Kr–C": 201.7, "Molière": 262.7}, {"distance_Å": 0.8, "r²SCAN": 141.1, "LDA": 138.2, "PBE0": 141.7, "ωB97M-V": 142.5, "Hartree–Fock": 148.3, "MP2": 143.6, "CCSD(T)": 144.2, "ZBL": 132.3, "Kr–C": 127.7, "Molière": 171.3}, {"distance_Å": 0.9, "r²SCAN": 93.87, "LDA": 91.61, "PBE0": 94.43, "ωB97M-V": 95.13, "Hartree–Fock": 99.83, "MP2": 96.07, "CCSD(T)": 96.58, "ZBL": 86.85, "Kr–C": 83.23, "Molière": 113.7}, {"distance_Å": 1.0, "r²SCAN": 62.48, "LDA": 60.64, "PBE0": 62.92, "ωB97M-V": 63.58, "Hartree–Fock": 67.46, "MP2": 64.36, "CCSD(T)": 64.8, "ZBL": 58.37, "Kr–C": 55.54, "Molière": 76.41}, {"distance_Å": 1.1, "r²SCAN": 40.99, "LDA": 39.48, "PBE0": 41.34, "ωB97M-V": 41.96, "Hartree–Fock": 45.25, "MP2": 42.64, "CCSD(T)": 43.0, "ZBL": 40.01, "Kr–C": 37.73, "Molière": 51.88}, {"distance_Å": 1.2, "r²SCAN": 26.53, "LDA": 25.29, "PBE0": 26.83, "ωB97M-V": 27.44, "Hartree–Fock": 30.28, "MP2": 27.99, "CCSD(T)": 28.33, "ZBL": 27.91, "Kr–C": 26.0, "Molière": 35.53}, {"distance_Å": 1.3, "r²SCAN": 17.06, "LDA": 16.03, "PBE0": 17.35, "ωB97M-V": 17.91, "Hartree–Fock": 20.46, "MP2": 18.35, "CCSD(T)": 18.63, "ZBL": 19.76, "Kr–C": 18.12, "Molière": 24.5}, {"distance_Å": 1.4, "r²SCAN": 10.89, "LDA": 10.07, "PBE0": 11.21, "ωB97M-V": 11.72, "Hartree–Fock": 14.0, "MP2": 12.09, "CCSD(T)": 12.33, "ZBL": 14.19, "Kr–C": 12.75, "Molière": 16.99}, {"distance_Å": 1.5, "r²SCAN": 6.783, "LDA": 6.175, "PBE0": 7.131, "ωB97M-V": 7.685, "Hartree–Fock": 9.763, "MP2": 7.976, "CCSD(T)": 8.194, "ZBL": 10.32, "Kr–C": 9.03, "Molière": 11.85}, {"distance_Å": 1.6, "r²SCAN": 3.992, "LDA": 3.532, "PBE0": 4.364, "ωB97M-V": 4.971, "Hartree–Fock": 6.914, "MP2": 5.195, "CCSD(T)": 5.397, "ZBL": 7.598, "Kr–C": 6.436, "Molière": 8.298}, {"distance_Å": 1.8, "r²SCAN": 0.754, "LDA": 0.445, "PBE0": 1.127, "ωB97M-V": 1.762, "Hartree–Fock": 3.173, "MP2": 1.931, "CCSD(T)": 2.086, "ZBL": 4.251, "Kr–C": 3.317, "Molière": 4.117}, {"distance_Å": 2.0, "r²SCAN": -0.838, "LDA": -0.99, "PBE0": -0.45, "ωB97M-V": 0.141, "Hartree–Fock": 1.217, "MP2": 0.382, "CCSD(T)": 0.487, "ZBL": 2.47, "Kr–C": 1.735, "Molière": 2.068}, {"distance_Å": 2.2, "r²SCAN": -1.804, "LDA": -1.852, "PBE0": -1.362, "ωB97M-V": -0.718, "Hartree–Fock": -0.002, "MP2": -0.585, "CCSD(T)": -0.483, "ZBL": 1.481, "Kr–C": 0.917, "Molière": 1.049}], "closest_approach": {"about": "The turning point of a head-on collision with that energy in the centre-of-mass frame, by interpolating each method's energies.", "values": [{"energy_eV": 1, "distance_Å": {"r²SCAN": 1.778, "LDA": 1.75, "PBE0": 1.812, "ωB97M-V": 1.878, "Hartree–Fock": 2.022, "MP2": 1.907, "CCSD(T)": 1.924, "ZBL": 2.361, "Kr–C": 2.173, "Molière": 2.214}, "formulas'_errors_in_%_of_r²SCAN's_distance": {"ZBL": 32.8, "Kr–C": 22.2, "Molière": 24.5}, "of_the_methods_but_Hartree–Fock": {"spread_in_%_of_r²SCAN's_distance": 9.8, "against_ZBL": "all stop the atoms closer together"}}, {"energy_eV": 3, "distance_Å": {"r²SCAN": 1.647, "LDA": 1.626, "PBE0": 1.667, "ωB97M-V": 1.706, "Hartree–Fock": 1.814, "MP2": 1.717, "CCSD(T)": 1.729, "ZBL": 1.927, "Kr–C": 1.831, "Molière": 1.891}, "formulas'_errors_in_%_of_r²SCAN's_distance": {"ZBL": 17.0, "Kr–C": 11.1, "Molière": 14.8}, "of_the_methods_but_Hartree–Fock": {"spread_in_%_of_r²SCAN's_distance": 6.3, "against_ZBL": "all stop the atoms closer together"}}, {"energy_eV": 10, "distance_Å": {"r²SCAN": 1.419, "LDA": 1.401, "PBE0": 1.426, "ωB97M-V": 1.438, "Hartree–Fock": 1.493, "MP2": 1.446, "CCSD(T)": 1.451, "ZBL": 1.51, "Kr–C": 1.47, "Molière": 1.547}, "formulas'_errors_in_%_of_r²SCAN's_distance": {"ZBL": 6.5, "Kr–C": 3.6, "Molière": 9.1}, "of_the_methods_but_Hartree–Fock": {"spread_in_%_of_r²SCAN's_distance": 3.5, "against_ZBL": "all stop the atoms closer together"}}, {"energy_eV": 30, "distance_Å": {"r²SCAN": 1.172, "LDA": 1.162, "PBE0": 1.174, "ωB97M-V": 1.179, "Hartree–Fock": 1.202, "MP2": 1.184, "CCSD(T)": 1.186, "ZBL": 1.18, "Kr–C": 1.161, "Molière": 1.245}, "formulas'_errors_in_%_of_r²SCAN's_distance": {"ZBL": 0.7, "Kr–C": -0.9, "Molière": 6.3}, "of_the_methods_but_Hartree–Fock": {"spread_in_%_of_r²SCAN's_distance": 2.1, "against_ZBL": "they disagree on the sign"}}, {"energy_eV": 100, "distance_Å": {"r²SCAN": 0.884, "LDA": 0.879, "PBE0": 0.886, "ωB97M-V": 0.888, "Hartree–Fock": 0.9, "MP2": 0.89, "CCSD(T)": 0.891, "ZBL": 0.866, "Kr–C": 0.856, "Molière": 0.932}, "formulas'_errors_in_%_of_r²SCAN's_distance": {"ZBL": -2.1, "Kr–C": -3.2, "Molière": 5.4}, "of_the_methods_but_Hartree–Fock": {"spread_in_%_of_r²SCAN's_distance": 1.4, "against_ZBL": "all stop the atoms farther apart"}}, {"energy_eV": 300, "distance_Å": {"r²SCAN": 0.634, "LDA": 0.631, "PBE0": 0.635, "ωB97M-V": 0.635, "Hartree–Fock": 0.64, "MP2": 0.636, "CCSD(T)": 0.637, "ZBL": 0.624, "Kr–C": 0.619, "Molière": 0.67}, "formulas'_errors_in_%_of_r²SCAN's_distance": {"ZBL": -1.6, "Kr–C": -2.3, "Molière": 5.6}, "of_the_methods_but_Hartree–Fock": {"spread_in_%_of_r²SCAN's_distance": 0.9, "against_ZBL": "all stop the atoms farther apart"}}, {"energy_eV": 1000, "distance_Å": {"r²SCAN": 0.4155, "LDA": 0.4144, "PBE0": 0.4156, "ωB97M-V": 0.4158, "Hartree–Fock": 0.4175, "MP2": 0.4161, "CCSD(T)": 0.4163, "ZBL": 0.411, "Kr–C": 0.4084, "Molière": 0.4247}, "formulas'_errors_in_%_of_r²SCAN's_distance": {"ZBL": -1.1, "Kr–C": -1.7, "Molière": 2.2}, "of_the_methods_but_Hartree–Fock": {"spread_in_%_of_r²SCAN's_distance": 0.5, "against_ZBL": "all stop the atoms farther apart"}}, {"energy_eV": 3000, "distance_Å": {"r²SCAN": 0.2606, "LDA": 0.2603, "PBE0": 0.2606, "ωB97M-V": 0.2607, "Hartree–Fock": 0.2611, "MP2": 0.2607, "CCSD(T)": 0.2608, "ZBL": 0.2623, "Kr–C": 0.2591, "Molière": 0.2581}, "formulas'_errors_in_%_of_r²SCAN's_distance": {"ZBL": 0.7, "Kr–C": -0.6, "Molière": -1.0}, "of_the_methods_but_Hartree–Fock": {"spread_in_%_of_r²SCAN's_distance": 0.2, "against_ZBL": "all stop the atoms closer together"}}]}, "momentum_transfer_cross_section": {"about": "The classical scattering integral of 1 − cos θ over the impact area, at that energy in the centre-of-mass frame, by our own quadrature. A calculated curve counts only where it's positive, so the pair's attraction is left out. The nuclear stopping is the energy that the moving atom loses to one at rest, integrated over the impact area, and so is that area times half its loss in a head-on collision. It's for the elements' mean masses, and leaves out electronic stopping.", "values": [{"energy_eV": 100, "area_Å²": {"r²SCAN": 3.0, "LDA": 2.96, "PBE0": 3.01, "ωB97M-V": 3.02, "Hartree–Fock": 3.1, "MP2": 3.03, "CCSD(T)": 3.04, "ZBL": 2.87, "Kr–C": 2.81, "Molière": 3.3}, "formulas'_errors_in_%_of_r²SCAN's_area": {"ZBL": -4.3, "Kr–C": -6.4, "Molière": 10.0}, "nuclear_stopping": {"B on Ba": {"energy_in_the_laboratory_eV": 108, "eV_Å²": {"r²SCAN": 43.8, "ZBL": 41.9}}, "Ba on B": {"energy_in_the_laboratory_eV": 1370, "eV_Å²": {"r²SCAN": 556.0, "ZBL": 532.0}}}}, {"energy_eV": 300, "area_Å²": {"r²SCAN": 1.62, "LDA": 1.6, "PBE0": 1.62, "ωB97M-V": 1.63, "Hartree–Fock": 1.66, "MP2": 1.63, "CCSD(T)": 1.63, "ZBL": 1.55, "Kr–C": 1.52, "Molière": 1.81}, "formulas'_errors_in_%_of_r²SCAN's_area": {"ZBL": -4.2, "Kr–C": -5.8, "Molière": 11.5}, "nuclear_stopping": {"B on Ba": {"energy_in_the_laboratory_eV": 324, "eV_Å²": {"r²SCAN": 70.9, "ZBL": 67.9}}, "Ba on B": {"energy_in_the_laboratory_eV": 4111, "eV_Å²": {"r²SCAN": 901.0, "ZBL": 863.0}}}}, {"energy_eV": 1000, "area_Å²": {"r²SCAN": 0.735, "LDA": 0.73, "PBE0": 0.736, "ωB97M-V": 0.737, "Hartree–Fock": 0.744, "MP2": 0.738, "CCSD(T)": 0.739, "ZBL": 0.709, "Kr–C": 0.701, "Molière": 0.79}, "formulas'_errors_in_%_of_r²SCAN's_area": {"ZBL": -3.6, "Kr–C": -4.7, "Molière": 7.5}, "nuclear_stopping": {"B on Ba": {"energy_in_the_laboratory_eV": 1079, "eV_Å²": {"r²SCAN": 107.0, "ZBL": 103.0}}, "Ba on B": {"energy_in_the_laboratory_eV": 13704, "eV_Å²": {"r²SCAN": 1360.0, "ZBL": 1310.0}}}}, {"energy_eV": 3000, "area_Å²": {"r²SCAN": 0.309, "LDA": 0.308, "PBE0": 0.309, "ωB97M-V": 0.309, "Hartree–Fock": 0.311, "MP2": 0.31, "CCSD(T)": 0.31, "ZBL": 0.309, "Kr–C": 0.304, "Molière": 0.315}, "formulas'_errors_in_%_of_r²SCAN's_area": {"ZBL": -0.1, "Kr–C": -1.8, "Molière": 2.0}, "nuclear_stopping": {"B on Ba": {"energy_in_the_laboratory_eV": 3236, "eV_Å²": {"r²SCAN": 135.0, "ZBL": 135.0}}, "Ba on B": {"energy_in_the_laboratory_eV": 41111, "eV_Å²": {"r²SCAN": 1720.0, "ZBL": 1720.0}}}}]}, "electronic_states": {"about": "In r²SCAN. The screening is the energy as a share of the bare nuclei's repulsion. The spin is the excess of electrons with one spin over those with the other, or 2S. Where S² is well over S(S + 1), the determinant mixes several spin states, and its spin needn't be the true ground state's. Other methods' spins are given where their lowest configuration's differs. A dipole is positive if the second atom's end is. The next configuration's energy is over the lowest's, and is given only where one that was run lies within 1 eV. It has to differ in its numbers of σ, π, δ or φ electrons, or of doubly filled orbitals.", "values": [{"distance_Å": 0.15, "screening": 0.34, "electrons": "25 σ, 28 π, 8 δ", "spin": 1, "S²": 0.75, "highest_filled_level_eV": -2.5, "dipole_D": 2.95, "starts_tried": 7}, {"distance_Å": 0.2, "screening": 0.263, "electrons": "25 σ, 28 π, 8 δ", "spin": 1, "S²": 0.75, "highest_filled_level_eV": -2.53, "dipole_D": 2.82, "starts_tried": 8}, {"distance_Å": 0.25, "screening": 0.204, "electrons": "25 σ, 28 π, 8 δ", "spin": 1, "S²": 0.75, "highest_filled_level_eV": -2.6, "dipole_D": 2.68, "starts_tried": 8}, {"distance_Å": 0.3, "screening": 0.161, "electrons": "25 σ, 28 π, 8 δ", "spin": 1, "S²": 0.75, "highest_filled_level_eV": -2.75, "dipole_D": 2.51, "starts_tried": 8}, {"distance_Å": 0.35, "screening": 0.131, "electrons": "25 σ, 28 π, 8 δ", "spin": 1, "S²": 0.75, "highest_filled_level_eV": -3.01, "dipole_D": 2.19, "starts_tried": 7}, {"distance_Å": 0.4, "screening": 0.109, "electrons": "25 σ, 28 π, 8 δ", "spin": 1, "S²": 0.75, "highest_filled_level_eV": -2.55, "dipole_D": 2.22, "starts_tried": 14}, {"distance_Å": 0.45, "screening": 0.0911, "electrons": "25 σ, 28 π, 8 δ", "spin": 1, "S²": 0.77, "highest_filled_level_eV": -1.59, "dipole_D": 3.23, "next_configuration_eV": 0.71, "starts_tried": 14}, {"distance_Å": 0.5, "screening": 0.076, "electrons": "25 σ, 28 π, 8 δ", "spin": 1, "S²": 0.78, "highest_filled_level_eV": -2.17, "dipole_D": 2.99, "next_configuration_eV": 0.75, "starts_tried": 15}, {"distance_Å": 0.6, "screening": 0.0531, "electrons": "25 σ, 28 π, 8 δ", "spin": 1, "S²": 0.76, "highest_filled_level_eV": -2.32, "dipole_D": 0.56, "starts_tried": 14}, {"distance_Å": 0.7, "screening": 0.0379, "electrons": "25 σ, 28 π, 8 δ", "spin": 1, "S²": 0.75, "highest_filled_level_eV": -2.78, "dipole_D": -0.88, "starts_tried": 9}, {"distance_Å": 0.8, "screening": 0.028, "electrons": "25 σ, 28 π, 8 δ", "spin": 1, "S²": 0.76, "highest_filled_level_eV": -3.67, "dipole_D": 0.22, "starts_tried": 7}, {"distance_Å": 0.9, "screening": 0.021, "electrons": "25 σ, 28 π, 8 δ", "spin": 1, "S²": 0.76, "highest_filled_level_eV": -3.87, "dipole_D": 0.85, "starts_tried": 7}, {"distance_Å": 1.0, "screening": 0.0155, "electrons": "25 σ, 28 π, 8 δ", "spin": 1, "S²": 0.76, "highest_filled_level_eV": -3.68, "dipole_D": 1.46, "next_configuration_eV": 0.49, "starts_tried": 8}, {"distance_Å": 1.1, "screening": 0.0112, "electrons": "25 σ, 28 π, 8 δ", "spin": 1, "S²": 0.76, "highest_filled_level_eV": -3.53, "dipole_D": 2.26, "next_configuration_eV": 0.24, "starts_tried": 11}, {"distance_Å": 1.2, "screening": 0.0079, "electrons": "25 σ, 28 π, 8 δ", "spin": 1, "S²": 0.76, "highest_filled_level_eV": -3.43, "dipole_D": 3.12, "next_configuration_eV": 0.14, "starts_tried": 16}, {"distance_Å": 1.3, "screening": 0.0055, "electrons": "25 σ, 28 π, 8 δ", "spin": 1, "S²": 0.77, "highest_filled_level_eV": -3.32, "dipole_D": 3.9, "next_configuration_eV": 0.05, "starts_tried": 16}, {"distance_Å": 1.4, "screening": 0.00378, "electrons": "26 σ, 27 π, 8 δ", "spin": 1, "S²": 0.77, "highest_filled_level_eV": -3.79, "dipole_D": 6.93, "next_configuration_eV": 0.14, "starts_tried": 16}, {"distance_Å": 1.5, "screening": 0.00252, "electrons": "26 σ, 27 π, 8 δ", "spin": 1, "S²": 0.77, "highest_filled_level_eV": -3.68, "dipole_D": 6.91, "next_configuration_eV": 0.49, "starts_tried": 14}, {"distance_Å": 1.6, "screening": 0.00158, "electrons": "26 σ, 27 π, 8 δ", "spin": 1, "S²": 0.77, "highest_filled_level_eV": -3.35, "dipole_D": 6.79, "next_configuration_eV": 0.76, "starts_tried": 15}, {"distance_Å": 1.8, "screening": 0.000337, "electrons": "26 σ, 27 π, 8 δ", "spin": 1, "S²": 0.77, "highest_filled_level_eV": -2.79, "dipole_D": 6.87, "spin_in_other_methods": {"Hartree–Fock": 3}, "next_configuration_eV": 0.3, "starts_tried": 17}, {"distance_Å": 2.0, "screening": -0.000416, "electrons": "27 σ, 26 π, 8 δ", "spin": 3, "S²": 3.76, "highest_filled_level_eV": -2.67, "dipole_D": 5.53, "next_configuration_eV": 0.12, "starts_tried": 18}, {"distance_Å": 2.2, "screening": -0.000985, "electrons": "27 σ, 26 π, 8 δ", "spin": 3, "S²": 3.76, "highest_filled_level_eV": -2.81, "dipole_D": 5.53, "next_configuration_eV": 0.55, "starts_tried": 17}]}, "convergence_with_the_basis": [{"distance_Å": 0.25, "r²SCAN_eV": {"double_zeta": 3302.0, "triple_zeta": 3292.3, "quadruple_zeta": 3290.3}, "triple_over_quadruple_in_%": 0.1}, {"distance_Å": 0.6, "r²SCAN_eV": {"double_zeta": 362.0, "triple_zeta": 356.5, "quadruple_zeta": 356.0}, "triple_over_quadruple_in_%": 0.2}, {"distance_Å": 1.2, "r²SCAN_eV": {"double_zeta": 27.12, "triple_zeta": 26.53, "quadruple_zeta": 26.42}, "triple_over_quadruple_in_%": 0.4}, {"distance_Å": 1.6, "r²SCAN_eV": {"double_zeta": 4.275, "triple_zeta": 3.992, "quadruple_zeta": 3.967}, "triple_over_quadruple_in_%": 0.6}], "against_VASP": {"about": "How close VASP's PAW files can come. These are other runs than those above: r²SCAN without spin and with Fermi smearing of 0.3 eV, for the pair and its atoms, so that both codes treat spin and occupations alike. The values are free energies. VASP had its PBE-made files, a cubic box of 11 Å and the stated cutoff. Its error is against PySCF with all electrons, and includes those of its frozen cores, its overlapping spheres, its cutoff and its box, and that of PySCF's basis. The box's reached 3.5% in tests with Cs, at 3 eV. VASP's error is given as a percentage only where the all-electron repulsion is over 3 eV. A null is a run that didn't converge or finish, as VASP's may not where its spheres overlap far.", "values": [{"distance_Å": 0.7, "all_electrons_eV": 218.7, "VASP_eV": {"B and Ba_sv at 400 eV": 199.6, "B_h_GW and Ba_sv_GW at 900 eV": 193.7}, "error_in_%": {"B and Ba_sv at 400 eV": -8.7, "B_h_GW and Ba_sv_GW at 900 eV": -11.4}}, {"distance_Å": 0.8, "all_electrons_eV": 141.4, "VASP_eV": {"B and Ba_sv at 400 eV": 140.8, "B_h_GW and Ba_sv_GW at 900 eV": 135.4}, "error_in_%": {"B and Ba_sv at 400 eV": -0.4, "B_h_GW and Ba_sv_GW at 900 eV": -4.3}}, {"distance_Å": 0.9, "all_electrons_eV": 94.18, "VASP_eV": {"B and Ba_sv at 400 eV": 99.4, "B_h_GW and Ba_sv_GW at 900 eV": 93.4}, "error_in_%": {"B and Ba_sv at 400 eV": 5.5, "B_h_GW and Ba_sv_GW at 900 eV": -0.8}}, {"distance_Å": 1.0, "all_electrons_eV": 62.61, "VASP_eV": {"B and Ba_sv at 400 eV": 69.1, "B_h_GW and Ba_sv_GW at 900 eV": 62.91}, "error_in_%": {"B and Ba_sv at 400 eV": 10.4, "B_h_GW and Ba_sv_GW at 900 eV": 0.5}}, {"distance_Å": 1.1, "all_electrons_eV": 41.0, "VASP_eV": {"B and Ba_sv at 400 eV": 46.94, "B_h_GW and Ba_sv_GW at 900 eV": 41.33}, "error_in_%": {"B and Ba_sv at 400 eV": 14.5, "B_h_GW and Ba_sv_GW at 900 eV": 0.8}}, {"distance_Å": 1.2, "all_electrons_eV": 26.48, "VASP_eV": {"B and Ba_sv at 400 eV": 31.19, "B_h_GW and Ba_sv_GW at 900 eV": 26.69}, "error_in_%": {"B and Ba_sv at 400 eV": 17.8, "B_h_GW and Ba_sv_GW at 900 eV": 0.8}}, {"distance_Å": 1.3, "all_electrons_eV": 16.96, "VASP_eV": {"B and Ba_sv at 400 eV": 20.4, "B_h_GW and Ba_sv_GW at 900 eV": 17.09}, "error_in_%": {"B and Ba_sv at 400 eV": 20.3, "B_h_GW and Ba_sv_GW at 900 eV": 0.8}}, {"distance_Å": 1.4, "all_electrons_eV": 10.8, "VASP_eV": {"B and Ba_sv at 400 eV": 13.18, "B_h_GW and Ba_sv_GW at 900 eV": 10.89}, "error_in_%": {"B and Ba_sv at 400 eV": 22.0, "B_h_GW and Ba_sv_GW at 900 eV": 0.8}}, {"distance_Å": 1.5, "all_electrons_eV": 6.766, "VASP_eV": {"B and Ba_sv at 400 eV": 8.365, "B_h_GW and Ba_sv_GW at 900 eV": 6.843}, "error_in_%": {"B and Ba_sv at 400 eV": 23.6, "B_h_GW and Ba_sv_GW at 900 eV": 1.1}}, {"distance_Å": 1.6, "all_electrons_eV": 4.004, "VASP_eV": {"B and Ba_sv at 400 eV": 5.104, "B_h_GW and Ba_sv_GW at 900 eV": 4.079}, "error_in_%": {"B and Ba_sv at 400 eV": 27.5, "B_h_GW and Ba_sv_GW at 900 eV": 1.9}}, {"distance_Å": 1.8, "all_electrons_eV": 0.733, "VASP_eV": {"B and Ba_sv at 400 eV": 1.329, "B_h_GW and Ba_sv_GW at 900 eV": 0.811}}]}, "notes_on_the_results": {"doubts": ["At 2.2 Å a coupled-cluster amplitude is over 0.25, so one determinant describes the pair poorly, and MP2 and CCSD(T) are less sure there."]}, "run_times": ["a free atom's levels in PySCF, in r²SCAN and then Hartree–Fock, to choose its frozen core, 2 runs (1 atoms): 2 to 6 s each on 16 vCPUs (AMD EPYC).", "all-electron runs of a free atom in PySCF: a search of its configurations in r²SCAN, and then LDA, PBE0, ωB97M-V, Hartree–Fock, MP2 and CCSD(T), 2 runs (1 atoms): 6 to 151 s each on 16 vCPUs (AMD EPYC).", "all-electron runs of the pair at each distance in PySCF: a search of its configurations in r²SCAN, and then LDA, PBE0, ωB97M-V, Hartree–Fock, MP2 and CCSD(T) (2 atoms): 3,694 s on 32 vCPUs (Intel Xeon).", "a search of the pair's configurations, in all-electron Hartree–Fock in PySCF (2 atoms): 758 s on 16 vCPUs (AMD EPYC).", "all-electron r²SCAN single points without spin in PySCF, of the pair and its atoms (2 atoms): 96 s on 16 vCPUs (AMD EPYC)."]}